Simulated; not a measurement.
{"formula": "Pb2V2O5(SeO3)2", "space_group": "P-1", "property": "relaxed structure and ground state", "method": {"name": "PBE+U (U = 2.4 eV on V)", "program": "dft", "in_general": "The crystal is relaxed with density functional theory in a plane-wave PAW code, using PBE+U, with spin. That is PBE, a GGA functional, with Dudarev's U of 2.4 eV on V, 2.8 eV on Cr, 3.9 eV on Mn, 3.5 eV on Fe, 3.32 eV on Co, 6.2 eV on Ni, 4.38 eV on Mo and 6.2 eV on W. DFT starts from a learned potential's guess (PET-MAD or PET-OMat) where that lies near the starting structure, and from the starting structure too where the guess goes far. A few collinear magnetic orders are tried wherever a moment survives, and the relaxation keeps the starting symmetry unless such an order, or an order of the orbitals, lowers it. All this is at 0 K, for perfectly ordered crystals, without zero-point energy, spin–orbit coupling or long-range dispersion forces. Each U acts on the metal's d orbitals, made orthogonal to its neighbours' orbitals. The values are those that Wang et al. use (2021, Sci. Rep. 11, 15496), but we refitted V's, Cr's and Fe's to measured enthalpies, since theirs act on other orbitals and are too strong on these. With a U the d electrons can settle in several states. So where a magnetic ion's electrons have a choice of orbitals, or a magnet has little or no gap, the DFT code searches for the lowest state within the cell. Where its orbitals have less symmetry than the crystal, the atoms are free to follow.", "caveats": ["Spin–orbit coupling, which is left out, may narrow this gap. In our tests on 186 insulators with lead, pooled over methods from PBE and r²SCAN to hybrids and G₀W₀, it took 0.3 eV off the gap in the median, and up to 1.4.", "The reference energies of O₂, F₂, Cl₂ and each metal with a U, and most values of U, were fitted to measured formation enthalpies, which may have included this crystal's."]}, "values": {"volume_Å3_per_atom": 14.89, "density_g_per_cm3": 5.58, "formation_energy_eV_per_atom": -1.759, "band_gap_eV": 2.54, "least_direct_gap_eV": 2.6, "magnetic_order": "none"}, "structure": {"cell": {"a": 6.966, "b": 7.302, "c": 10.103, "alpha": 97.42, "beta": 93.14, "gamma": 95.39}, "sites": [["Pb", "2i", 0.127, 0.4526, 0.2468], ["Pb", "2i", 0.1801, 0.1459, 0.8859], ["V", "2i", 0.329, 0.945, 0.2511], ["V", "2i", 0.3392, 0.8382, 0.5504], ["Se", "2i", 0.3328, 0.6631, 0.9564], ["Se", "2i", 0.3451, 0.4053, 0.5993], ["O", "2i", 0.1203, 0.7547, 0.9249], ["O", "2i", 0.1203, 0.736, 0.5365], ["O", "2i", 0.1299, 0.7863, 0.2282], ["O", "2i", 0.2353, 0.3999, 0.7457], ["O", "2i", 0.2563, 0.1235, 0.1849], ["O", "2i", 0.2618, 0.4712, 0.0352], ["O", "2i", 0.3304, 0.0188, 0.4349], ["O", "2i", 0.3709, 0.9772, 0.7053], ["O", "2i", 0.4421, 0.6966, 0.3719], ["O", "2i", 0.4474, 0.8199, 0.0937], ["O", "2i", 0.4616, 0.6332, 0.6238]], "relaxed_in": "PBE+U (U = 2.4 eV on V)", "starting_structure": "a measured one from the Crystallography Open Database", "before_relaxation": {"space_group": "P-1", "cell": {"a": 6.832, "b": 7.181, "c": 9.857, "alpha": 96.03, "beta": 93.66, "gamma": 95.45}, "sites": [["Pb", "2i", 0.1366, 0.4492, 0.2531], ["Pb", "2i", 0.1778, 0.1435, 0.8967], ["V", "2i", 0.3343, 0.9421, 0.2479], ["V", "2i", 0.3427, 0.8411, 0.5517], ["Se", "2i", 0.3335, 0.6621, 0.953], ["Se", "2i", 0.3416, 0.403, 0.6021], ["O", "2i", 0.1173, 0.7511, 0.9223], ["O", "2i", 0.1202, 0.7345, 0.5298], ["O", "2i", 0.1332, 0.785, 0.2276], ["O", "2i", 0.2287, 0.3922, 0.7468], ["O", "2i", 0.2608, 0.1207, 0.175], ["O", "2i", 0.2685, 0.4733, 0.0389], ["O", "2i", 0.3345, 0.0283, 0.4327], ["O", "2i", 0.3615, 0.972, 0.7088], ["O", "2i", 0.4472, 0.7025, 0.3676], ["O", "2i", 0.451, 0.8193, 0.0872], ["O", "2i", 0.4632, 0.6279, 0.6275]]}}, "measured": ["Measured at an unlisted temperature: a = 6.832 Å, b = 7.181 Å, c = 9.857 Å, α = 96.03°, β = 93.66° and γ = 95.45° (Li et al., Inorganic Chemistry, 2010; COD 4315913). The relaxed volume is 6.0% larger. In the measured cell, the relaxed fractional coordinates put every atom within 0.12 Å of its measured place."], "notes_on_the_results": {"notes": ["Relaxed Pb₂V₂O₅(SeO₃)₂: space group P-1, 34 atoms in the primitive cell, 14.89 Å³ per atom, 5.58 g/cm³", "Neighbours: Pb1 has 6 O at 2.40 to 2.84 Å [2 more O at 3.23 Å]. Pb2 has 8 O at 2.49 to 3.07 Å [1 more O at 3.45 Å]. V1 and V2 have 6 O (5 at 1.62 to 2.15 and 1 at 2.42 to 2.48 Å) [VO₆ octahedron, uneven bonds, angles 71 to 107°]. Se1 and Se2 have 3 O at 1.70 to 1.78 Å [SeO₃ trigonal pyramid]. O1 has 1 Se at 1.71 Å and 3 Pb (1 at 2.60, 1 at 2.93 and 1 at 2.99 Å). O2 has 1 V at 1.62 Å. O3 has 1 V at 1.71 Å and 2 Pb at 2.47 and 2.51 Å. O4 has 1 Se at 1.70 Å and 2 Pb at 2.49 and 2.84 Å. O5 has 1 V at 1.65 Å and 1 Pb at 2.66 Å (V–O–Pb 143°). O6 has 1 Se at 1.74 Å and 2 Pb at 2.40 and 2.64 Å. O7 has 3 V (1 at 1.86, 1 at 1.87 and 1 at 2.42 Å, the nearest two 119° apart). O8 has 2 V at 1.74 and 2.12 Å (108° apart) and 1 Pb at 2.57 Å. O9 has 1 Se at 1.75 Å, 2 V at 2.15 and 2.48 Å and 1 Pb at 2.82 Å. O10 has 1 Se at 1.78 Å, 1 V at 1.99 Å (Se–O–V 129°) and 1 Pb at 2.58 Å. O11 has 1 Se at 1.76 Å and 1 V at 1.99 Å (Se–O–V 121°). The shortest V–V distance is 3.14 Å and Pb–V 3.70 Å.", "Formation energy: −1.759 eV per atom, from fcc Pb (space group Fm-3m), V's fitted energy, trigonal Se (space group P3_121) and O₂'s fitted energy.", "Magnetism: no moments survive from a start with parallel spins.", "Occupations of the d shells' natural orbitals, out of 1 for each spin, with U = 2.4 eV on V: V1, 0.38, 0.36, 0.31, 0.30, 0.27 in both spins; V2, 0.38, 0.36, 0.31, 0.30, 0.26 in both spins.", "Band gap (PBE+U): 2.54 eV, indirect, from a point near k = (0.31, 0.1, −0.44) to a point near k = (−0.52, 0.4, 0.36). The least direct gap is 2.60 eV, at a point near k = (−0.55, 0.32, 0.38). Spin–orbit coupling, which is left out, may narrow this gap. In our tests on 186 insulators with lead, pooled over methods from PBE and r²SCAN to hybrids and G₀W₀, it took 0.3 eV off the gap in the median, and up to 1.4. Here k is in the reciprocal axes of the conventional cell."]}, "run_times": {"this_calculation": ["The learned potential PET-OMat, first guess at the structure, which DFT may not use (34 atoms): 12 s on 4 vCPUs (AMD EPYC).", "PBE+U single point (34 atoms, 24 k-points, spin-polarised): 10 s on 16 vCPUs (AMD EPYC).", "PBE+U relaxation, 3 runs (34 atoms): from 17 s (24 k-points, 6 steps) to 68 s (24 k-points, 10 steps) on 16 vCPUs, summing to 2.5 min.", "PBE+U single point with band energies, 3 runs (34 atoms, 80 k-points): from 35 s (bands at 76 k-points) to 1.7 min (bands at 90 k-points) on 16 vCPUs, summing to 3.0 min.", "Together these used 91 vCPU-minutes."]}}